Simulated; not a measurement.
{"formula": "EuCdB5O10", "space_group": "P2_1/c", "property": "lattice thermal conductivity", "of": {"temperature_K": 300}, "method": {"name": "the phonons' Boltzmann equation with three-phonon, four-phonon and isotope scattering but none by spins, and wave-like tunnelling between branches, on forces from r²SCAN", "program": "The DFT code, phono3py 4.13 and FourPhonon 1.3, with our own scripts for the force constants", "known_error": "In our test of r²SCAN near 300 K on 44 crystals that are bonded in three dimensions, it lay typically 13% above single crystals' measured values and 50% above polycrystals', and one in ten was off by a factor of 2. None of those was a metal or a magnet, or held hydrogen."}, "notes": ["The conductivity is a mean over directions, for the perfect lattice as it is at 0 K, whether or not that survives to this temperature.", "The force constants were fitted to the forces in 70 randomly displaced supercells, with Born charges found by perturbation theory with PBEsol+U, on the crystal as relaxed in that, with a U of 8.8 eV on Eu.", "The forces are those of the ferromagnetic state that was calculated, at 0 K. Heat that the spins carry is left out, and so is their scattering of phonons. That scattering would lower the lattice's part, above all where the spins are disordered. In our test at 300 K, MnF₂, MnO and MnTe, and NiO and Fe₂O₃ with a U, came out at 0.7 to 1.4 times their measured conductivities, but Cr₂O₃ at 3.4 times.", "The strongest bonds set the cubic forces' share, which says little of a loosely held atom.", "The carriers' medians are weighted by the heat that each mode carries, and that of the free path needn't be the product of the other two. These medians follow whichever modes still carry the heat, so more scattering can raise them.", "Branches are counted from the lowest at each wavevector.", "The phonons' mesh has 45 wavevectors, and a listed mode's share of the heat is that of all its equivalent wavevectors together. The modes nearest Γ also stand for the longer waves that the mesh misses, so their shares, and those of the lowest frequencies, depend on the mesh.", "Tunnelling between branches is in the conductivity, and is left out of the shares of the heat and of the medians.", "The heat capacity and the diffusivity too are the vibrations' alone.", "Wavevectors q are in the reciprocal axes of the conventional cell.", "The remaining notes are on the crystal's structure and ground state.", "r²SCAN puts Eu's filled 4f levels too high, which narrows the gap of a compound of divalent Eu or closes it, and its volume can be 5% too small. It also binds trivalent Eu too weakly, by about 0.6 eV for each Eu atom beyond its usual error, in our test against measurement.", "Beside the open 4f shell of trivalent Ce, Eu or Yb, the gap in r²SCAN usually opens at the 4f levels, and was 4 to 8 times too narrow in our tests on five oxides.", "r²SCAN can choose the wrong magnetic order, or give one to a crystal that really has none."], "caution": "The crystal's structure or ground state is in some doubt; see the notes after the results.", "structure": {"cell": {"a": 8.64, "b": 7.885, "c": 12.693, "beta": 131.22}, "sites": [["Eu", "4e", 0.0409, 0.1786, 0.2378], ["Cd", "4e", 0.4735, 0.5938, 0.8718], ["B", "4e", 0.0783, 0.6752, 0.5956], ["B", "4e", 0.1446, 0.6066, 0.9903], ["B", "4e", 0.2788, 0.0286, 0.0572], ["B", "4e", 0.3329, 0.5738, 0.2491], ["B", "4e", 0.4683, 0.1767, 0.9051], ["O", "4e", 0.0199, 0.7337, 0.9737], ["O", "4e", 0.1002, 0.1114, 0.9249], ["O", "4e", 0.1237, 0.5623, 0.8783], ["O", "4e", 0.1863, 0.7062, 0.2187], ["O", "4e", 0.2215, 0.535, 0.6376], ["O", "4e", 0.2898, 0.5335, 0.1182], ["O", "4e", 0.3059, 0.0813, 0.7977], ["O", "4e", 0.3329, 0.62, 0.5118], ["O", "4e", 0.4114, 0.1683, 0.4192], ["O", "4e", 0.4574, 0.1384, 0.1467]], "relaxed_in": "r²SCAN", "starting_structure": "a measured one from the Crystallography Open Database"}, "values": {"conductivity_W_per_m_K": 3.0, "conductivity_by_axis_W_per_m_K": {"a": 3.0, "b": 2.9, "c": 2.6}, "principal_conductivities_W_per_m_K": [2.6, 2.9, 3.6], "isotopically_pure_conductivity_W_per_m_K": 3.1, "conductivity_in_100_nm_grains_W_per_m_K": 2.3, "conductivity_by_axis_within_one_100_nm_grain_W_per_m_K": {"a": 2.2, "b": 2.2, "c": 1.9}, "frequency_below_which_heat_is_carried_in_100_nm_grains_cm-1": {"50%": 61, "90%": 300}, "percent_of_heat_by_the_lowest_three_branches_in_100_nm_grains": 58, "lattice_thermal_diffusivity_mm2_per_s": 1.3, "isochoric_heat_capacity_MJ_per_m3_K": 2.42, "heat_carriers": {"median_free_path_nm": 37, "median_speed_km_per_s": 2.8, "median_lifetime_ps": 14, "percent_of_heat_capacity_that_carries_half_the_heat": 0.54}, "frequency_below_which_heat_is_carried_cm-1": {"50%": 53, "90%": 226}, "percent_of_heat_by_frequency_cm-1": {"0 to 50": 46, "50 to 100": 34, "100 to 150": 6, "150 to 200": 2, "200 to 250": 3, "250 to 300": 2, "300 to 350": 1, "350 to 400": 1, "400 to 450": 0, "450 to 500": 0, "over 500": 5}, "percent_of_heat_by_branch": {"1": 38, "2": 24, "3": 6, "4": 2, "5": 5, "6": 1, "7 to 204": 25}, "modes_that_carry_the_most_heat": [{"branch": 1, "at": "q = (0, 0, 1/3)", "equivalent_wavevectors": 2, "frequency_cm-1": 41, "speed_km_per_s": 3.8, "lifetime_ps": 23, "percent_of_heat": 7.5}, {"branch": 2, "at": "q = (0, 1/5, 0)", "equivalent_wavevectors": 2, "frequency_cm-1": 37, "speed_km_per_s": 4.2, "lifetime_ps": 31, "percent_of_heat": 7.2}, {"branch": 1, "at": "q = (1/3, 0, −1/3)", "equivalent_wavevectors": 2, "frequency_cm-1": 44, "speed_km_per_s": 3.8, "lifetime_ps": 18, "percent_of_heat": 6.9}, {"branch": 1, "at": "q = (1/3, 1/5, −1/3)", "equivalent_wavevectors": 4, "frequency_cm-1": 48, "speed_km_per_s": 3.0, "lifetime_ps": 20, "percent_of_heat": 6.8}, {"branch": 2, "at": "q = (0, 1/5, 1/3)", "equivalent_wavevectors": 4, "frequency_cm-1": 55, "speed_km_per_s": 3.2, "lifetime_ps": 14, "percent_of_heat": 5.1}, {"branch": 1, "at": "q = (0, 1/5, 1/3)", "equivalent_wavevectors": 4, "frequency_cm-1": 48, "speed_km_per_s": 2.8, "lifetime_ps": 15, "percent_of_heat": 4.2}, {"branch": 2, "at": "q = (0, 0, 1/3)", "equivalent_wavevectors": 2, "frequency_cm-1": 45, "speed_km_per_s": 3.1, "lifetime_ps": 16, "percent_of_heat": 3.5}, {"branch": 5, "at": "q = (1/3, 0, −1/3)", "equivalent_wavevectors": 2, "frequency_cm-1": 73, "speed_km_per_s": 4.0, "lifetime_ps": 8.7, "percent_of_heat": 3.5}], "heat_capacity_weighted_anharmonic_linewidth_percent_of_frequency": 1.2, "cubic_forces_at_classical_thermal_displacements_percent_of_harmonic": 12, "four_phonon_percent_of_heat_carrying_phonons_scattering": 5, "tunnelling_percent_of_conductivity": 15}, "ground_state": {"method": "r²SCAN", "program": "dft", "energy_above_hull_meV_per_atom": 0, "magnetic_order": "ferromagnetic", "kind_of_order_is_decided_in_this_method": false}, "notes_on_the_results": {"notes": ["The direction of the lowest principal value lies 8° from c.", "The conductivity would be 5% higher without four-phonon scattering, and unchanged in the relaxation-time approximation.", "Our own correction for the longest sound waves, which phono3py's mesh samples poorly, gives 21% of the conductivity.", "The grains' walls are taken to scatter every phonon. The conductivity in grains includes 0.46 W/(m K) of tunnelling, which was calculated again with the walls' scattering added to the modes' widths. The values by axis within one grain include tunnelling.", "Tunnelling isn't calculated again for the mean values without four-phonon scattering and with one isotope of each element, but is held at 0.46 W/(m K).", "By the fitted force constants, the lowest optical mode at Γ is 54 cm⁻¹, with 84% of its kinetic energy on Eu; and the lowest mode of the waves that double the cell, at q = (0, 1/2, 0), is 53 cm⁻¹, with 34% of its kinetic energy on Cd, 33% on Eu and 26% on O. A mode can be low because its atoms are heavy, so these shares needn't show which atom is held most loosely.", "A separate calculation of its harmonic spectrum, by frozen waves, found no imaginary mode at its own wavevectors.", "The remaining notes are on the crystal's structure and ground state.", "Its Eu has a moment of about 6 μB, which marks it as trivalent, or nearly so. The real trivalent ion has no moment in its ground state, since its orbital moment, which is left out here, cancels its spin. r²SCAN also puts its one empty majority-spin 4f level at or just above the Fermi level, which closes any real gap or makes it far too narrow.", "The magnetic order is undecided, since the lowest states are too close to rank with confidence."]}, "run_times": {"this_property": ["Drawing of randomly displaced supercells: 13 s on 4 vCPUs (AMD EPYC).", "r²SCAN single point, 70 runs (spin-polarised): from 3.2 min (204 atoms, 12 k-points) to 38 min (340 atoms, 12 k-points) on 16 vCPUs, summing to 12 h.", "r²SCAN single point, 4 runs (340 atoms, spin-polarised): from 17 min (16 k-points) to 39 min (18 k-points) on 32 vCPUs (Intel Xeon), summing to 1.8 h.", "PBEsol+U single point, 3 runs (68 atoms, spin-polarised): from 19 s (3×3×3 k-mesh) to 84 s (75 k-points) on 16 vCPUs (AMD EPYC), summing to 2.1 min.", "PBEsol+U search for the lowest filling of the orbitals (68 atoms, 4 k-points, spin-polarised, light settings): 2.7 min on 16 vCPUs (AMD EPYC).", "PBEsol+U relaxation (68 atoms, 3×3×3 k-mesh, spin-polarised, 7 steps): 54 s on 16 vCPUs (AMD EPYC).", "PBEsol+U single point with band energies, 3 runs (68 atoms, 75 k-points, spin-polarised): from 42 s (bands at 8 k-points) to 1.8 min (bands at 69 k-points) on 16 vCPUs (AMD EPYC), summing to 3.5 min.", "PBEsol+U DFPT permittivity and Born charges with their ground state (68 atoms, 24 k-points, 96-point k-mesh for the field's response in a reduced basis, spin-polarised): 16 min on 32 vCPUs (Intel Xeon).", "phono3py and FourPhonon, phonon Boltzmann transport with three-phonon scattering and randomly sampled four-phonon processes, after a fit of force constants to given forces (68 atoms, 45 three-phonon q-points): 41 min on 32 vCPUs (Intel Xeon).", "Together these used 278 vCPU-hours."]}}